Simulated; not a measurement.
{"formula": "HfTi2Zn", "space_group": "P4/mmm", "property": "electric field gradients and quadrupole couplings", "method": {"name": "r²SCAN", "program": "dft", "known_error": "In our tests on 74 crystals, none a known magnet or with a U, 83 quadrupole couplings lay typically 10% from the measured ones, but small ones can be far off, and in four salts with nearly degenerate d orbitals Fe's Mössbauer splittings were mostly 1.6 to 3 times too large."}, "notes": ["The gradients are for atoms at rest. Vzz is the tensor's principal value of largest size. A coupling is the size of eQVzz/h, for the isotope's tabulated quadrupole moment Q (Stone, IAEA, INDC(NDS)-0833, 2021).", "Spin–orbit coupling is left out, which can move the gradients at and beside Hf. In our tests it moved some heavy elements' by next to nothing, and Bi's in Bi₂Se₃ by over half.", "The gradients are those of the magnetic state, whose order, uneven filling of the orbitals or slight distortion can give a site a gradient or an asymmetry that the structure's symmetry forbids. Where it makes a site's atoms differ, the largest is given. An NQR line leaves out the hyperfine field of that order, which would split it.", "The remaining notes are on the crystal's structure and ground state.", "r²SCAN can give a metal moments that are too large, or that the real one lacks, and can choose the wrong order."], "caution": "Some of these results are doubtful; see the notes after them.", "values": {"sites": {"Hf": {"Vzz_1e21_V_per_m2": 4.05, "asymmetry": 0.0, "isotope": "177Hf", "quadrupole_coupling_size_MHz": 330, "highest_NQR_line_MHz": 70.8}, "Ti": {"Vzz_1e21_V_per_m2": 1.26, "asymmetry": 0.84, "isotope": "49Ti", "quadrupole_coupling_size_MHz": 7.5, "highest_NQR_line_MHz": 1.49}, "Zn": {"Vzz_1e21_V_per_m2": 0.39, "asymmetry": 0.0, "Vzz_axis": "along c", "isotope": "67Zn", "quadrupole_coupling_size_MHz": 1.14, "highest_NQR_line_MHz": 0.342}}}, "structure": {"cell": {"a": 4.105, "c": 4.154}, "sites": [["Hf", "1a", 0, 0, 0], ["Ti", "2e", 0, 0.5, 0.5], ["Zn", "1c", 0.5, 0.5, 0]], "relaxed_in": "r²SCAN", "starting_structure": "a calculated one from the Alexandria database"}, "ground_state": {"method": "r²SCAN", "program": "dft", "energy_above_hull_meV_per_atom": 56, "magnetic_order": "antiferromagnetic"}, "notes_on_the_results": {"notes": ["At Hf and Ti, a coarser mesh of k-points may change the gradient by up to a quarter, or by 0.04 × 10²¹ V/m² where it is small.", "Where the asymmetry is near 1, Vzz's sign and axis say little."]}, "run_times": {"this_property": ["r²SCAN single point with electric field gradients, 2 runs (8 atoms, spin-polarised): 45 s (1,280 k-points) and 46 s (2,744 k-points) on 16 vCPUs (Intel Xeon)."]}}